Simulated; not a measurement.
{"formula": "BaGe2P2", "space_group": "P4_2mc", "property": "surface energy and band edges", "of": {"face": "(1 0 0)", "termination": "half a plane of Ba, with Ge at 1.28 Å beneath it as cut"}, "method": {"name": "r²SCAN on a slab, with HSE06 for the band edges that are marked so", "program": "dft", "known_error": "In our tests on ten faces, ionisation energies were on average 0.4 eV off in HSE06 and 0.8 in r²SCAN, and up to 1.1 and 1.7 too low (MgO), and seven faces' affinities 0.3 and 0.4 eV off on average, and up to 0.9 and 1.2; the surface energy is untested."}, "notes": ["The band edges are the crystal's own, and leave out the face's states in the gap.", "The cut leaves half of one plane on each side, and a face that ends in a whole plane can have very different values.", "The cut breaks 18.3 Ba–P (3.34 to 3.49 Å) and 1.5 Ge–Ge (2.55 Å) bonds per nm², for the two new faces together.", "The slab is bare and stoichiometric. A learned potential (PET-OMat) chose its cut and starting positions, from which r²SCAN relaxed it, with its middle held. A reconstruction may have been missed."], "values": {"surface_energy_J_per_m2": 0.69, "ionisation_energy_eV": 2.25, "electron_affinity_eV": 1.38, "ionisation_energy_hse06_eV": 2.48, "electron_affinity_hse06_eV": 1.22, "gap_at_face_eV": 0.58, "empty_surface_states_below_conduction_bottom_eV": 0.3, "tensile_surface_stress_averaged_over_directions_N_per_m": -0.6, "outer_atoms_move_out_from_slab_middle_A": {"Ba": {"least": -0.78, "greatest": -0.34}}}, "structure": {"cell": {"a": 7.66, "c": 8.54}, "sites": [["Ba", "2a", 0, 0, 0], ["Ba", "2c", 0, 0.5, 0.0287], ["Ge", "4e", 0.1666, 0.5, 0.6174], ["Ge", "4e", 0.3321, 0.5, 0.369], ["P", "8f", 0.2349, 0.2503, 0.7588]], "relaxed_in": "r²SCAN", "starting_structure": "a measured one from the Crystallography Open Database", "slab": {"atoms": 120, "thickness_A": 23.0, "surface_cell": {"a": 7.66, "b": 17.08, "gamma": 90.0}}}, "ground_state": {"method": "r²SCAN", "program": "dft", "energy_above_hull_meV_per_atom": 0, "magnetic_order": "none"}, "notes_on_the_results": {"notes": ["The remaining notes are on the crystal's structure and ground state.", "At its size, the gap in r²SCAN is typically 20 to 40% too narrow, by our tests, and can be under half the real one."]}, "run_times": {"this_property": ["The learned potential PET-OMat, first guess at the structure, which DFT may not use (20 atoms): 7 s on 4 vCPUs (Intel Xeon).", "The learned potential PET-OMat, screening and relaxations of candidate slabs, 3 runs (at most 128 atoms): from 75 s (1 face) to 6.1 min (13 faces) on 16 vCPUs (AMD EPYC), summing to 9.4 min.", "r²SCAN single point, 26 runs: from 19 s (40 atoms, 9 k-points, cell with vacuum) to 6.5 min (120 atoms, 32 k-points, cell with vacuum) on 16 vCPUs (AMD EPYC), summing to 53 min.", "r²SCAN single point, 5 runs: from 23 s (20 atoms, 4×4×4 k-mesh) to 3.2 min (40 atoms, 12 k-points, cell with vacuum) on 4 vCPUs, summing to 7.4 min.", "r²SCAN relaxation in a fixed cell, 2 runs (40 atoms, cell with vacuum): 96 s (9 k-points, 7 steps) and 2.1 min (6 k-points, 6 steps) on 4 vCPUs (Intel Xeon 6975P-C).", "r²SCAN relaxation in a fixed cell, 9 runs (cell with vacuum): from 60 s (60 atoms, 9 k-points, 7 steps) to 6.2 min (120 atoms, 15 k-points, 7 steps) on 16 vCPUs (AMD EPYC), summing to 27 min.", "r²SCAN single point with band energies, 4 runs (cell with vacuum): from 2.4 min (60 atoms, 12 k-points, bands at 14 k-points) to 6.7 min (120 atoms, 6 k-points, bands at 14 k-points) on 16 vCPUs, summing to 19 min.", "r²SCAN single point with band energies, 2 runs (20 atoms, bands at 1 k-point): 20 s (32 k-points) and 26 s (54 k-points) on 4 vCPUs (AMD EPYC).", "HSE06 single point with band energies (20 atoms, 32 k-points, bands at 2 k-points): 29 s on 32 vCPUs (AMD EPYC).", "HSE06 single point, 2 runs (40 atoms, cell with vacuum): 21 min (9 k-points) and 33 min (6 k-points) on 16 vCPUs (AMD EPYC).", "HSE06 single point, 2 runs (80 atoms, cell with vacuum): 72 min (3 k-points) and 1.9 h (6 k-points) on 32 vCPUs (Intel Xeon).", "Together these used 145 vCPU-hours.", "These runs were for 5 cuts of its faces together."]}}